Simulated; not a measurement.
{"formula": "Nb3Ru4Ga", "space_group": "R-3m", "property": "relaxed structure and formation energy", "method": {"name": "r²SCAN", "program": "dft", "known_error": "On alloys and other crystals with few anions or none in our tests, it missed measured formation enthalpies by 0.05 eV per atom and volumes by 1.5% on average. Its competing phases and elements may have used any of our builds. Put on one zero, their energies agreed within 0.13 meV per atom in nine of ten, but about one magnetic run in fifty ended in another state."}, "notes": ["A learned potential took the relaxation's first steps, and DFT finished it. No distortion of lower symmetry was looked for, except any that an order of spins or orbitals brings, so the crystal may be unstable against one.", "The hull is built from a list of measured and predicted phases of these elements, in the same method. Most of those were relaxed by a learned potential and then loosely by DFT, which in a few left the potential's cell as it was.", "In our tests the cohesive energies of 22 transition metals missed by 0.4 eV per atom on average, and a compound carries its elements' errors in proportion.", "The states at the Fermi level are averaged over about 0.1 eV.", "A label such as Nb1 counts that element's sites, in the structure's order.", "The formation energy is relative to bcc Nb, hcp Ru and α-Ga.", "Our list of phases has no other structure of this formula, so none was compared."], "caution": "Some of these results are doubtful; see the notes after them.", "structure": {"cell": {"a": 4.384, "c": 21.855}, "sites": [["Nb", "3a", 0, 0, 0], ["Nb", "6c", 0, 0, 0.248], ["Ru", "6c", 0, 0, 0.1259], ["Ru", "6c", 0, 0, 0.378], ["Ga", "3b", 0, 0, 0.5]], "relaxed_in": "r²SCAN", "before_relaxation": {"source": "a calculated one from the Alexandria database", "space_group": "R-3m", "cell": {"a": 4.422, "c": 22.054}, "sites": [["Nb", "3a", 0, 0, 0], ["Nb", "6c", 0, 0, 0.2484], ["Ru", "6c", 0, 0, 0.1258], ["Ru", "6c", 0, 0, 0.378], ["Ga", "3b", 0, 0, 0.5]]}}, "values": {"formation_energy_eV_per_atom": -0.393, "energy_above_hull_meV_per_atom": 55, "cohesive_energy_eV_per_atom": 6.31, "band_gap_eV": 0.0, "states_at_fermi_level_per_eV_per_atom": 0.72, "unenhanced_sommerfeld_coefficient_mJ_per_K2_per_mol_of_atoms": 1.69, "density_g_per_cm3": 10.31, "volume_Å3_per_atom": 15.16, "magnetic_order": "ferromagnetic", "kind_of_order_is_decided_in_this_method": false, "net_moment_μB_per_formula_unit": 0.4, "dimensions_of_bonding": 3, "is_polar": false, "nearest_neighbours_Å": {"Nb–Ru": 2.67, "Ru–Ga": 2.67}, "neighbours": {"Nb1": "8 Ru (6 at 2.71 and 2 at 2.75 Å) and 6 Nb at 3.14 Å", "Nb2": "8 Ru (1 at 2.67, 6 at 2.68 and 1 at 2.84 Å), 3 Ga at 3.09 Å and 3 Nb at 3.14 Å", "Ru1": "5 Nb (1 at 2.67, 3 at 2.68 and 1 at 2.75 Å), 3 Ga at 2.68 Å and 6 Ru (3 at 3.09 and 3 at 3.10 Å)", "Ru2": "1 Ga at 2.67 Å, 7 Nb (3 at 2.68, 3 at 2.71 and 1 at 2.84 Å) and 6 Ru (3 at 3.09 and 3 at 3.20 Å)", "Ga": "8 Ru (2 at 2.67 and 6 at 2.68 Å) and 6 Nb at 3.09 Å"}, "lowest_mixture_of_other_formulas": [{"formula": "NbRu", "space_group": "Immm", "share_of_atoms": 0.5, "formation_energy_eV_per_atom": -0.309, "structure_is_by_analogy": true}, {"formula": "Ru2NbGa", "space_group": "Fm-3m", "share_of_atoms": 0.5, "formation_energy_eV_per_atom": -0.587, "structure_is_from": "the Materials Project"}], "energy_above_that_mixture_meV_per_atom": 55}, "notes_on_the_results": {"notes": ["The magnetic order is undecided, since the lowest states are too close to rank with confidence. DFT often gives a metal weak moments that the real one lacks, so this one's may not be real."]}, "run_times": {"relaxation_and_ground_state": ["The learned potential PET-MAD, first guess at the structure, which DFT may not use (8 atoms): 11 s on 4 vCPUs (AMD EPYC).", "r²SCAN single point, 18 runs: from 7 s (8 atoms, 256 k-points, light settings) to 62 s (16 atoms, 128 k-points, spin-polarised, light settings) on 4 vCPUs (AMD EPYC), summing to 5.6 min.", "r²SCAN single point, 6 runs (spin-polarised): from 13 s (8 atoms, 864 k-points) to 35 s (16 atoms, 128 k-points, light settings) on 16 vCPUs (AMD EPYC), summing to 1.9 min.", "r²SCAN relaxation (8 atoms, 338 k-points, 7 steps): 18 s on 4 vCPUs (AMD EPYC).", "r²SCAN single point with band energies (8 atoms, 864 k-points, bands at 180 k-points, spin-polarised): 12 s on 16 vCPUs (AMD EPYC).", "Together these used 57 vCPU-minutes."]}}